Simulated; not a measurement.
{"title": "Ge₂H₆(g) + H* → GeH₃* + GeH₄(g), at a surface Si atom on H-covered Si(001)-2×1, with one C atom just under the site", "sort": "exchange with a surface group", "process": "epitaxy on Si from the vapour, or its doping, pretreatment or contamination", "equation": "Ge₂H₆(g) + H* → GeH₃* + GeH₄(g)", "surface": "H-covered Si(001)-2×1, with one C atom just under the site: rows of dimers, eight to a cell. Each dangling bond bears H. The site is a surface Si atom. In the equation, * marks a group on the surface.", "molecules": ["digermane"], "series": [{"series": "exchange with a surface group, as a guest atom changes (reaction: Ge₂H₆(g) + H* → GeH₃* + GeH₄(g); crystal: Si; face: (001)-2×1; cover of the other sites: H; at a surface Si atom)", "what_changes": "a guest atom", "here": "with one C atom just under the site"}, {"series": "exchange with a surface group, as the reaction changes (crystal: Si; face: (001)-2×1; cover of the other sites: H; a guest atom: with one C atom just under the site; at a surface Si atom)", "what_changes": "the reaction", "here": "Ge₂H₆(g) + H* → GeH₃* + GeH₄(g)"}], "method": {"slab": "The slab has 7 atomic layers, and was built at the bulk's r²SCAN+rVV10 lattice constants. Its lowest two layers are held, as is the underside's ending of H. The top's reconstruction and cover were chosen, and weren't tested against others. For this record DFT relaxed all but the 64 held atoms of the slab's 160 (Si₁₁₁CH₄₈), in a periodic cell of 15.37 by 15.37 Å at 90° (2.36 nm²) that is 27.5 Å high.", "dft": "Plane-wave PAW DFT in our DFT code, with a cutoff of 510 eV (around which the plane waves fade out), the single k-point (0.25, 0.25), Gaussian smearing of 0.02 eV and a dipole correction. Each gas is one molecule in a box, at the same cutoff. Structures were converged on r²SCAN+rVV10's own forces, to 0.03 eV/Å unless a doubt says otherwise, by our optimiser, in which a learned potential only chooses the next point. Each energy is then a single point with a search for lower electronic states, magnetic ones included. The values in HSE06-D3(BJ), rev-vdW-DF2, RPBE and ωB97M-V are such single points on r²SCAN+rVV10's structures, and not those methods' own minima or saddles. RPBE has no dispersion term, so can put a state that dispersion binds, as it does a large adsorbed molecule, far too high.", "search": "Paths were searched with the potential PET-MAD (PET-MAD-S 1.6, learned from r²SCAN without spin), with D3(BJ) added. From 2 choices of reacting atoms it relaxed 112 poses with the bonds half made, tried to climb from 16 of them to saddles, and drove the bonds from 10 other starts, and found 19 paths, repeats included. The choices were of these sorts: the two bonds swap partners; the molecule's Ge atom gives one of its own H atoms to the leaving group, and takes the surface's. 6 of the lowest paths were then tried in DFT. The record gives one that runs downhill from the gas if there is one, and otherwise the lowest, preferring those without side reactions. Each saddle has a negative curvature in DFT, and was followed down on both sides. A lower path, or another reaction altogether, may exist. Any barrier between the gas and the path's start wasn't searched for in DFT.", "clusters": "A value “on a cluster” is the slab's in ωB97M-V, plus the named method's less ωB97M-V's on CH16Ge2Si3, which is cut from each structure around the reacting atoms, with H on its 8 cut bonds. A gas is its own cluster. Those runs are our DFT code's, all-electron and scalar-relativistic, with the functionals in x2c-TZVPPall with added diffuse functions, and with no counterpoise correction. CCSD(T) is on restricted Hartree–Fock orbitals, with a frozen core and frozen natural orbitals, in x2c-TZVPPall, and MP2 adds the step to x2c-QZVPPall with diffuse functions, without extrapolating. Whatever the cluster leaves out, such as most of a molecule's binding by dispersion, stays the hybrid's. As a test of the cut, the change from r²SCAN+rVV10 to ωB97M-V in the barrier differs by 0.05 eV between cluster and slab, or 3% of that value.", "zero_point_terms": "They are harmonic, from the vibrations of 14 atoms at and around the reacting bonds, with all the others held. Each is for r²SCAN+rVV10's own states, and needn't suit a method whose value is between others.", "warnings": "The optimiser's points go through the program's interface for dynamics, which can warn of a trajectory's energy whenever the search jumps to an unrelated structure. A real change of electronic state at a given structure shows against its single point, and is then listed as a doubt."}, "known_errors": ["This sort of step hasn't been checked against measurements. Where 17 of our saddles' energies from the gas were set against experiments, mostly for small molecules on silicon and metals, r²SCAN+rVV10 was off by 0.38 eV on average (70% of their mean size), and too low in 16. On the same structures the error was 0.30 eV (55%) in rev-vdW-DF2, 0.28 eV (51%) in RPBE.", "In 94 random steps of this kind, a second search with two to four times the tries found a path more than 0.1 eV lower, or one with no barrier, in 6, where barriers averaged 1.0 eV. Six slower ones hadn't ended, and neither search can find a mechanism that wasn't among its routes.", "On our structures, mostly of non-metals, VASP's single points repeated 133 of r²SCAN+rVV10's barriers to 0.008 eV on average (1% of their mean size), and 159 reaction energies to 0.012 eV (1%). A finer k-mesh moved such values by under 0.01 eV on average (under 1%), and by 0.17 eV at most.", "Energies are electronic ones, extrapolated to no smearing, with no zero-point, thermal or entropy terms and no spin–orbit coupling. They hold for this slab and coverage, and the slab's size wasn't varied for this case."], "reacting_bonds": {"site_and_mechanism": "the molecule's Ge atom gives one of its own H atoms to the leaving group, and takes the surface's", "bonds_to_form": ["Ge161–Si11", "Ge161–H159", "H166–Ge162"], "bonds_to_break": ["Ge161–Ge162", "Ge161–H166", "Si11–H159"]}, "outcome": "Two saddles were found on the path.", "values": [{"quantity": "barrier", "definition": "The energy of saddle 1 less that of the adsorbed complex. It's the path's largest rise from a minimum to a later saddle. The path itself starts 0.05 eV above the latter, and no barrier between those two was calculated.", "eV": {"r²SCAN+rVV10": 1.58, "CCSD(T) on a cluster": 1.78, "HSE06-D3(BJ)": 1.66, "rev-vdW-DF2": 1.41, "RPBE": 1.24, "ωB97M-V": 1.76}, "agreement": "The slab's 4 methods with dispersion span 0.35 eV, or 22% of r²SCAN+rVV10's value.", "zero_point_term_to_add_eV": {"r²SCAN+rVV10": -0.09}}, {"quantity": "saddle's energy from the gas", "definition": "The energy of saddle 1 less that of the reactants apart. It's negative where the saddle lies below the gas's level.", "eV": {"r²SCAN+rVV10": 1.24, "CCSD(T) on a cluster": 1.31, "HSE06-D3(BJ)": 1.14, "rev-vdW-DF2": 1.08, "RPBE": 1.61, "ωB97M-V": 1.29}, "agreement": "The slab's 4 methods with dispersion agree on the sign, and span 0.21 eV, or 17% of r²SCAN+rVV10's value. RPBE, without dispersion, has the same sign as r²SCAN+rVV10.", "zero_point_term_to_add_eV": {"r²SCAN+rVV10": -0.07}}, {"quantity": "reverse barrier", "definition": "The energy of saddle 1 less that of the path's end. It's the largest such rise on the way back from the path's end.", "eV": {"r²SCAN+rVV10": 1.5, "CCSD(T) on a cluster": 1.68, "HSE06-D3(BJ)": 1.6, "rev-vdW-DF2": 1.35, "RPBE": 1.31, "ωB97M-V": 1.64}, "agreement": "The slab's 4 methods with dispersion span 0.29 eV, or 19% of r²SCAN+rVV10's value.", "zero_point_term_to_add_eV": {"r²SCAN+rVV10": -0.07}}, {"quantity": "largest rise", "definition": "Each method's own largest rise from one state to a later one, between the reactants and the products, among the states that it calculated. In r²SCAN+rVV10 it's from the adsorbed complex to saddle 1.", "eV": {"r²SCAN+rVV10": 1.58, "CCSD(T) on a cluster": 1.78, "HSE06-D3(BJ)": 1.66, "rev-vdW-DF2": 1.41, "RPBE": 1.61, "ωB97M-V": 1.76}, "agreement": "The slab's 4 methods with dispersion span 0.35 eV, or 22% of r²SCAN+rVV10's value.", "zero_point_term_to_add_eV": {"r²SCAN+rVV10": -0.09}}, {"quantity": "adsorption energy", "definition": "The energy of the adsorbed complex less that of the reactants apart. It's negative where the gas binds, before it reacts. Only places near the reacting sites were searched.", "eV": {"r²SCAN+rVV10": -0.34, "CCSD(T) on a cluster": -0.47, "HSE06-D3(BJ)": -0.52, "rev-vdW-DF2": -0.33, "RPBE": 0.37, "ωB97M-V": -0.48}, "agreement": "The slab's 4 methods with dispersion agree on the sign, and span 0.19 eV, or 56% of r²SCAN+rVV10's value. RPBE, without dispersion, has the opposite sign to r²SCAN+rVV10.", "zero_point_term_to_add_eV": {"r²SCAN+rVV10": 0.03}}, {"quantity": "reaction energy", "definition": "The energy of the products apart less that of the reactants apart. It's negative where the step releases energy. The surface after was relaxed from this path's end, and may not be in its lowest form.", "eV": {"r²SCAN+rVV10": -0.1, "CCSD(T) on a cluster": -0.15, "HSE06-D3(BJ)": -0.22, "rev-vdW-DF2": -0.12, "RPBE": 0.17, "ωB97M-V": -0.14}, "agreement": "The slab's 4 methods with dispersion agree on the sign, and span 0.12 eV. RPBE, without dispersion, has the opposite sign to r²SCAN+rVV10.", "zero_point_term_to_add_eV": {"r²SCAN+rVV10": -0.02}}, {"quantity": "reaction energy before anything leaves", "definition": "The energy of the path's end less that of the reactants apart.", "eV": {"r²SCAN+rVV10": -0.26, "CCSD(T) on a cluster": -0.36, "HSE06-D3(BJ)": -0.46, "rev-vdW-DF2": -0.27, "RPBE": 0.3, "ωB97M-V": -0.35}, "agreement": "The slab's 4 methods with dispersion agree on the sign, and span 0.20 eV, or 77% of r²SCAN+rVV10's value. RPBE, without dispersion, has the opposite sign to r²SCAN+rVV10.", "zero_point_term_to_add_eV": {"r²SCAN+rVV10": 0.0}}, {"quantity": "desorption energy of what leaves", "definition": "The energy of the products apart less that of the path's end. It includes the surface's relaxation afterwards, and no barrier to it was searched for.", "eV": {"r²SCAN+rVV10": 0.15, "CCSD(T) on a cluster": 0.21, "HSE06-D3(BJ)": 0.24, "rev-vdW-DF2": 0.16, "RPBE": -0.13, "ωB97M-V": 0.21}, "agreement": "The slab's 4 methods with dispersion agree on the sign, and span 0.09 eV, or 60% of r²SCAN+rVV10's value. RPBE, without dispersion, has the opposite sign to r²SCAN+rVV10.", "zero_point_term_to_add_eV": {"r²SCAN+rVV10": -0.02}}], "rate_constants": {"about": "log₁₀ of rates in s⁻¹ over one saddle at one site, by harmonic transition-state theory. Each takes its method's energies, and r²SCAN+rVV10's quantum vibrations of the atoms that the zero-point terms cover, with those under 50 cm⁻¹ raised to that. The spread is that of the methods with dispersion. It isn't the whole error, since tunnelling, other paths, anharmonic motion and the other atoms' entropy are left out. None is given where a barrier is too low for the theory, or from a molecule that the method binds by under 3kT. They haven't been checked against measurements, and aren't rates of growth or etching.", "tables": [{"of": "From the gas over saddle 1. It's for a free site and an ideal gas at 1 Torr, and holds while adsorbed molecules mostly desorb again. None is given where they would mostly fill the site.", "rates": [{"celsius": 400, "log10_per_second": {"r²SCAN+rVV10": -6.5, "CCSD(T) on a cluster": -7.0, "HSE06-D3(BJ)": -5.7, "rev-vdW-DF2": -5.3, "RPBE": -9.3, "ωB97M-V": -6.9}, "spread_in_decades": 1.7}, {"celsius": 600, "log10_per_second": {"r²SCAN+rVV10": -4.2, "CCSD(T) on a cluster": -4.6, "HSE06-D3(BJ)": -3.6, "rev-vdW-DF2": -3.3, "RPBE": -6.4, "ωB97M-V": -4.5}, "spread_in_decades": 1.3}, {"celsius": 800, "log10_per_second": {"r²SCAN+rVV10": -2.8, "CCSD(T) on a cluster": -3.1, "HSE06-D3(BJ)": -2.3, "rev-vdW-DF2": -2.0, "RPBE": -4.5, "ωB97M-V": -3.0}, "spread_in_decades": 1.1}, {"celsius": 1000, "log10_per_second": {"r²SCAN+rVV10": -1.7, "CCSD(T) on a cluster": -2.0, "HSE06-D3(BJ)": -1.3, "rev-vdW-DF2": -1.1, "RPBE": -3.2, "ωB97M-V": -1.9}, "spread_in_decades": 0.9}]}, {"of": "From the adsorbed complex over saddle 1. The molecule can desorb instead, so this doesn't rank gases by how readily they react.", "rates": [{"celsius": 400, "log10_per_second": {"r²SCAN+rVV10": 2.2, "CCSD(T) on a cluster": 0.7, "HSE06-D3(BJ)": 1.6, "rev-vdW-DF2": 3.5, "RPBE": null, "ωB97M-V": 0.9}, "spread_in_decades": 2.8}, {"celsius": 600, "log10_per_second": {"r²SCAN+rVV10": 4.9, "CCSD(T) on a cluster": 3.7, "HSE06-D3(BJ)": 4.4, "rev-vdW-DF2": 5.9, "RPBE": null, "ωB97M-V": 3.8}, "spread_in_decades": 2.2}, {"celsius": 800, "log10_per_second": {"r²SCAN+rVV10": 6.5, "CCSD(T) on a cluster": 5.6, "HSE06-D3(BJ)": 6.2, "rev-vdW-DF2": 7.3, "RPBE": null, "ωB97M-V": 5.7}, "spread_in_decades": 1.7}, {"celsius": 1000, "log10_per_second": {"r²SCAN+rVV10": null, "CCSD(T) on a cluster": 6.9, "HSE06-D3(BJ)": 7.4, "rev-vdW-DF2": null, "RPBE": null, "ωB97M-V": 7.0}}]}, {"of": "Backwards from the path's end over saddle 1. The molecule can desorb instead, so this doesn't rank gases by how readily they react.", "rates": [{"celsius": 400, "log10_per_second": {"r²SCAN+rVV10": null, "CCSD(T) on a cluster": 0.3, "HSE06-D3(BJ)": 0.8, "rev-vdW-DF2": null, "RPBE": null, "ωB97M-V": 0.6}}]}]}, "notes": ["Where two minima follow each other on the path, the saddle between them wasn't located. They can differ in conformation or in bonding."], "states": {"about": "All of these are r²SCAN+rVV10's, unless a key names another method. An atom's number is its place in the cell, and a bonded neighbour is any atom within about 1.3 times the sum of the covalent radii, which at a saddle can be a mere contact. Energies count from the surface before the step, with any arriving gas far away. An imaginary wavenumber is from DFT's curvature along a direction that the optimiser's model gave, so its size is a lower limit. Stiff vibrations are the harmonic ones above 1300 cm⁻¹, of the atoms around the reacting bonds alone. Bader's charges are left out where their basins were doubtful, and on a slab with covalent bonds between like atoms, where their signs can mislead. Löwdin's are on another scale, and are too positive by the electrons that their orbitals miss, as their mean shows. A slab's gap and edges are those of the whole thin slab at its k-points, surface states and underside included, so they aren't the material's own. Those points omit Γ, so they can overstate even the slab's gap, and serve only to compare states. Where a molecule has no bound empty level, its LUMO is a state of its box. The dipole is the whole cell's, and is positive where its positive end is on top.", "in_order": [{"state": "the surface before the step", "is": "a minimum", "lengths_Å": {"Si11–H159": 1.49}, "stiff_vibrations_per_cm": [2153, 2160], "bonded_neighbours_Å": {"Si11": "H159 1.49, C23 1.97, Si27 2.40, Si12 2.43", "H159": "Si11 1.49"}, "loewdin_charges_e": {"Si11": 0.41, "H159": -0.06, "mean of all atoms": 0.04}, "gap_eV": {"r²SCAN+rVV10": 1.84, "HSE06-D3(BJ)": 2.3}, "band_edges_from_the_vacuum_eV": {"r²SCAN+rVV10": {"highest_filled": -5.36, "lowest_empty": -3.52}, "HSE06-D3(BJ)": {"highest_filled": -5.61, "lowest_empty": -3.31}}, "dipole_e_Å": 0.21}, {"state": "the arriving gas", "is": "a molecule of Ge₂H₆", "lengths_Å": {"H166–Ge162": 3.26, "Ge161–Ge162": 2.4, "Ge161–H166": 1.52}, "stiff_vibrations_per_cm": [2136, 2141, 2145, 2146, 2155, 2156], "bonded_neighbours_Å": {"Ge161": "H168 1.52, H167 1.52, H166 1.52, Ge162 2.40", "Ge162": "H164 1.52, H165 1.52, H163 1.52, Ge161 2.40", "H166": "Ge161 1.52"}, "loewdin_charges_e": {"Ge161": 0.28, "Ge162": 0.28, "H166": -0.04, "mean of all atoms": 0.04}, "homo_lumo_gap_eV": {"r²SCAN+rVV10": 6.99, "HSE06-D3(BJ)": 7.16}}, {"state": "the adsorbed complex", "is": "a minimum off the path, the lowest that was found with the gas whole, which may lie at another site", "energy_eV": -0.34, "lengths_Å": {"H166–Ge162": 3.28, "Ge161–Ge162": 2.41, "Ge161–H166": 1.53, "Ge161–H157": 2.85, "Ge162–H156": 2.87}, "stiff_vibrations_per_cm": [2106, 2115, 2127, 2134, 2135, 2142, 2153, 2160], "bonded_neighbours_Å": {"H156": "Si14 1.49", "H157": "Si15 1.49", "Ge161": "H167 1.53, H166 1.53, H168 1.53, Ge162 2.41", "Ge162": "H163 1.53, H164 1.53, H165 1.53, Ge161 2.41", "H166": "Ge161 1.53"}, "loewdin_charges_e": {"H156": -0.07, "H157": -0.07, "Ge161": 0.25, "Ge162": 0.25, "H166": -0.03, "mean of all atoms": 0.04}, "gap_eV": {"r²SCAN+rVV10": 1.84, "HSE06-D3(BJ)": 2.3}, "dipole_e_Å": 0.21}, {"state": "the path's start", "is": "a minimum", "energy_eV": -0.29, "lengths_Å": {"Ge161–Si11": 4.41, "Ge161–H159": 3.28, "H166–Ge162": 3.27, "Ge161–Ge162": 2.4, "Ge161–H166": 1.53, "Si11–H159": 1.49}}, {"state": "saddle 1", "is": "a saddle", "energy_eV": 1.24, "lengths_Å": {"Ge161–Si11": 4.17, "Ge161–H159": 3.05, "H166–Ge162": 2.14, "Ge161–Ge162": 2.66, "Ge161–H166": 1.58, "Si11–H159": 1.49}, "angles_deg": {"Ge162–Ge161–Si11": 148, "H166–Ge161–Si11": 155, "H159–Si11–Ge161": 34, "Ge162–Ge161–H159": 146, "H166–Ge161–H159": 159, "Si11–H159–Ge161": 130, "Ge161–Ge162–H166": 36, "Ge161–H166–Ge162": 90}, "imaginary_wavenumber_per_cm": 225, "stiff_vibrations_per_cm": [1944, 1982, 1999, 2106, 2133, 2144, 2153, 2160], "bonded_neighbours_Å": {"Si11": "H159 1.49, C23 1.96, Si27 2.40, Si12 2.43", "H159": "Si11 1.49", "Ge161": "H168 1.56, H167 1.56, H166 1.58, Ge162 2.66", "Ge162": "H164 1.53, H165 1.53, H163 1.53, Ge161 2.66", "H166": "Ge161 1.58"}, "loewdin_charges_e": {"Si11": 0.41, "H159": -0.07, "Ge161": 0.04, "Ge162": 0.46, "H166": -0.01, "mean of all atoms": 0.04}, "gap_eV": {"r²SCAN+rVV10": 1.84, "HSE06-D3(BJ)": 2.3}, "dipole_e_Å": 0.26}, {"state": "intermediate 1", "is": "a minimum", "energy_eV": 1.05, "lengths_Å": {"Ge161–Si11": 3.13, "Ge161–H159": 2.05, "H166–Ge162": 1.57, "Ge161–Ge162": 3.25, "Ge161–H166": 1.97, "Si11–H159": 1.53}}, {"state": "intermediate 2", "is": "a minimum", "energy_eV": 1.11, "lengths_Å": {"Ge161–Si11": 2.6, "Ge161–H159": 1.78, "H166–Ge162": 1.52, "Ge161–Ge162": 5.36, "Ge161–H166": 4.03, "Si11–H159": 1.62}}, {"state": "saddle 2", "is": "a saddle", "energy_eV": 1.11, "lengths_Å": {"Ge161–Si11": 2.52, "Ge161–H159": 1.75, "H166–Ge162": 1.52, "Ge161–Ge162": 5.36, "Ge161–H166": 4.06, "Si11–H159": 1.67}, "angles_deg": {"Ge162–Ge161–Si11": 131, "H166–Ge161–Si11": 136, "H159–Si11–Ge161": 44, "Ge162–Ge161–H159": 99, "H166–Ge161–H159": 108, "Si11–H159–Ge161": 95, "Ge161–Ge162–H166": 27, "Ge161–H166–Ge162": 143}, "imaginary_wavenumber_per_cm": 40, "stiff_vibrations_per_cm": [1445, 1960, 1993, 2152, 2161, 2168, 2172, 2172], "bonded_neighbours_Å": {"Si11": "H159 1.67, C23 1.98, Si27 2.39, Si12 2.43, Ge161 2.52", "H159": "Si11 1.67, Ge161 1.75", "Ge161": "H167 1.56, H168 1.56, H159 1.75, Si11 2.52", "Ge162": "H166 1.52, H164 1.52, H165 1.52, H163 1.52", "H166": "Ge162 1.52"}, "loewdin_charges_e": {"Si11": 0.42, "H159": 0.01, "Ge161": 0.05, "Ge162": 0.37, "H166": -0.04, "mean of all atoms": 0.04}, "gap_eV": {"r²SCAN+rVV10": 1.82, "HSE06-D3(BJ)": 2.28}, "dipole_e_Å": 0.17}, {"state": "the path's end", "is": "a minimum", "energy_eV": -0.26, "lengths_Å": {"Ge161–Si11": 2.39, "Ge161–H159": 1.53, "H166–Ge162": 1.52, "Ge161–Ge162": 5.41, "Ge161–H166": 4.27, "Si11–H159": 3.25}, "stiff_vibrations_per_cm": [2111, 2124, 2131, 2152, 2153, 2162, 2167, 2170], "bonded_neighbours_Å": {"Si11": "C23 1.98, Ge161 2.39, Si27 2.41, Si12 2.43", "H159": "Ge161 1.53", "Ge161": "H167 1.53, H159 1.53, H168 1.53, Si11 2.39", "Ge162": "H166 1.52, H164 1.52, H165 1.52, H163 1.52", "H166": "Ge162 1.52"}, "loewdin_charges_e": {"Si11": 0.3, "H159": -0.04, "Ge161": 0.22, "Ge162": 0.37, "H166": -0.04, "mean of all atoms": 0.04}, "gap_eV": {"r²SCAN+rVV10": 1.84, "HSE06-D3(BJ)": 2.3}, "dipole_e_Å": 0.21}, {"state": "the surface after the step", "is": "a minimum", "lengths_Å": {"Ge161–Si11": 2.38, "Ge161–H159": 1.53, "Si11–H159": 3.25}, "stiff_vibrations_per_cm": [2112, 2125, 2132, 2154], "bonded_neighbours_Å": {"Si11": "C23 1.98, Ge161 2.38, Si27 2.41, Si12 2.43", "H159": "Ge161 1.53", "Ge161": "H167 1.53, H159 1.53, H168 1.53, Si11 2.38"}, "loewdin_charges_e": {"Si11": 0.3, "H159": -0.04, "Ge161": 0.22, "mean of all atoms": 0.04}, "gap_eV": {"r²SCAN+rVV10": 1.84, "HSE06-D3(BJ)": 2.3}, "band_edges_from_the_vacuum_eV": {"r²SCAN+rVV10": {"highest_filled": -5.37, "lowest_empty": -3.53}, "HSE06-D3(BJ)": {"highest_filled": -5.62, "lowest_empty": -3.32}}, "dipole_e_Å": 0.2}, {"state": "the leaving gas", "is": "a molecule of GeH₄", "lengths_Å": {"H166–Ge162": 1.52}, "stiff_vibrations_per_cm": [2165, 2175, 2175, 2176], "bonded_neighbours_Å": {"Ge162": "H163 1.52, H166 1.52, H164 1.52, H165 1.52", "H166": "Ge162 1.52"}, "loewdin_charges_e": {"Ge162": 0.39, "H166": -0.04, "mean of all atoms": 0.04}, "homo_lumo_gap_eV": {"r²SCAN+rVV10": 8.5, "HSE06-D3(BJ)": 8.66}}]}, "structures": {"about": "Positions in Å of the reacting groups and the atoms that hold them, with the vacuum along +z. The slab is periodic in its plane, so two bonded atoms may be printed a cell apart. The minima and saddles are r²SCAN+rVV10's.", "the path's start": "Si11 8.27 7.34 14.61; Si12 10.66 7.61 14.90; C23 7.90 5.77 13.49; Si27 7.75 9.51 13.72; H159 7.62 7.12 15.94; Ge161 5.82 9.12 17.81; Ge162 3.86 9.97 18.91; H163 2.60 9.57 18.14; H164 3.78 9.38 20.31; H165 3.90 11.48 19.01; H166 7.08 9.71 18.45; H167 5.88 7.61 17.94; H168 5.82 9.48 16.33", "saddle 1": "Si11 8.26 7.33 14.61; Si12 10.66 7.61 14.91; C23 7.90 5.76 13.48; Si27 7.75 9.51 13.73; H159 7.61 7.10 15.93; Ge161 6.32 9.10 17.85; Ge162 4.05 9.99 18.92; H163 2.90 9.44 18.07; H164 3.93 9.49 20.35; H165 4.01 11.51 18.89; H166 6.18 10.10 19.05; H167 5.32 8.00 18.35; H168 5.41 9.83 16.81", "saddle 2": "Si11 8.25 7.38 14.58; Si12 10.66 7.59 14.90; C23 7.90 5.77 13.49; Si27 7.75 9.54 13.69; H159 7.00 6.93 15.58; Ge161 7.47 7.98 16.90; Ge162 2.60 9.28 18.72; H163 1.86 9.66 17.45; H164 2.37 7.81 19.01; H165 2.08 10.13 19.87; H166 4.09 9.54 18.53; H167 7.14 6.74 17.78; H168 6.04 8.56 16.67", "the path's end": "Si11 8.25 7.34 14.63; Si12 10.65 7.62 14.90; C23 7.90 5.76 13.50; Si27 7.76 9.50 13.70; H159 5.88 6.38 16.64; Ge161 7.19 7.15 16.76; Ge162 2.61 9.27 18.72; H163 1.88 9.67 17.44; H164 2.35 7.80 19.00; H165 2.09 10.11 19.88; H166 4.10 9.50 18.54; H167 8.06 6.45 17.80; H168 6.87 8.56 17.26"}, "run_times": ["relaxations with the learned potential PET-MAD and D3(BJ) (160 atoms): 36 s on 8 vCPUs (AMD EPYC).", "search for the step's paths with the learned potential PET-MAD and D3(BJ) (168 atoms): 4,512 s on 16 vCPUs (AMD EPYC).", "r²SCAN+rVV10 relaxation in our DFT code, with the learned potential PET-MAD choosing the steps, 5 runs (160 to 168 atoms): 77 to 197 s each on 16 vCPUs (AMD EPYC).", "r²SCAN+rVV10 single point in our DFT code, with a search for lower electronic states, 11 runs (160 to 168 atoms): 108 to 195 s each on 16 vCPUs (AMD EPYC).", "r²SCAN+rVV10 relaxation of a molecule in our DFT code, with the learned potential PET-MAD choosing the steps, 2 runs (5 to 8 atoms): 21 to 32 s each on 8 vCPUs (AMD EPYC).", "r²SCAN+rVV10 single point of a molecule in our DFT code, with a search for lower electronic states, 2 runs (5 to 8 atoms): 20 to 24 s each on 8 vCPUs (AMD EPYC).", "r²SCAN+rVV10 search for saddles and their ends in our DFT code, with the learned potential PET-MAD choosing the steps (168 atoms): 2,637 s on 16 vCPUs (AMD EPYC).", "rev-vdW-DF2 single point of a molecule in our DFT code, with a search for lower electronic states, 2 runs (5 to 8 atoms): 14 to 19 s each on 8 vCPUs (AMD EPYC).", "RPBE single point of a molecule in our DFT code, with a search for lower electronic states, 2 runs (5 to 8 atoms): 6 to 11 s each on 8 vCPUs (AMD EPYC).", "HSE06-D3(BJ) single point of a molecule in our DFT code, with a search for lower electronic states, 2 runs (5 to 8 atoms): 18 to 22 s each on 8 vCPUs (AMD EPYC).", "ωB97M-V single point of a molecule in our DFT code, with a search for lower electronic states, 2 runs (5 to 8 atoms): 39 to 65 s each on 8 vCPUs (AMD EPYC, Intel Xeon).", "rev-vdW-DF2 single point in our DFT code, with a search for lower electronic states (160 atoms): 80 s on 16 vCPUs (AMD EPYC).", "RPBE single point in our DFT code, with a search for lower electronic states (160 atoms): 57 s on 16 vCPUs (AMD EPYC).", "HSE06-D3(BJ) single point in our DFT code, with a search for lower electronic states (160 atoms): 26 s on one H200.", "ωB97M-V single point in our DFT code, with a search for lower electronic states (160 atoms): 73 s on one H200.", "rev-vdW-DF2 single points on 5 structures in our DFT code, with a search for lower electronic states (168 atoms): 600 s on 16 vCPUs (AMD EPYC).", "RPBE single points on 5 structures in our DFT code, with a search for lower electronic states (168 atoms): 404 s on 16 vCPUs (AMD EPYC).", "HSE06-D3(BJ) single points on 5 structures in our DFT code, with a search for lower electronic states (168 atoms): 123 s on one H200.", "ωB97M-V single points on 5 structures in our DFT code, with a search for lower electronic states (168 atoms): 397 s on one H100.", "r²SCAN+rVV10 force constants by finite differences in our DFT code, 6 runs (160 to 168 atoms): 568 to 1,703 s each on 16 vCPUs (AMD EPYC).", "r²SCAN+rVV10 force constants by finite differences in our DFT code, 2 runs (5 to 8 atoms): 88 to 106 s each on 8 vCPUs (AMD EPYC).", "single points of a molecule or a capped cluster in HSE06-D3(BJ), ωB97M-V, r²SCAN+rVV10, in a triple-zeta basis, in our DFT code, 8 runs (5 to 22 atoms): 7 to 24 s each on 8 vCPUs (AMD EPYC).", "CCSD(T) of a molecule or a capped cluster in a triple-zeta basis, with MP2 in a quadruple-zeta one, in our DFT code, 3 runs (5 to 14 atoms): 9 to 46 s each on 8 vCPUs (AMD EPYC).", "CCSD(T) of a molecule or a capped cluster in a triple-zeta basis, with MP2 in a quadruple-zeta one, in our DFT code, 5 runs (17 to 22 atoms): 51 to 132 s each on 16 vCPUs (AMD EPYC)."]}